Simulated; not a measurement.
{"material": "amorphous Ge₃₂Se₆₈", "nominal_atomic_percent": {"Ge": 32.0, "Se": 68.0}, "how_its_cells_were_made": "A learned potential (a NEP) cooled 6 melts of about 100 atoms (starting temperature 1200 K) at 0.7 K/ps, under 0.3 GPa, and another, PET-MAD, annealed them. VASP, in r²SCAN+rVV10 without spin, then relaxed each glass's atoms and volume at 0 K. The melts were cooled under a load, which was chosen to bring six trial glasses near their measured densities. So fast a quench leaves more disorder than a real glass has, and the composition may really crystallise or unmix.", "cell": "Number 3 of 6. One cell's values scatter about the glass's.", "atoms_in_the_cell": {"Ge": 32, "Se": 68}, "structure": {"method": "A learned potential's quench, last relaxed in r²SCAN+rVV10 by our DFT code.", "cubic_cell_side_angstrom": 14.485, "positions_angstrom": {"Ge": [[13.95, 14.26, 14.16], [8.48, 10.2, 1.41], [13.45, 5.65, 11.14], [9.04, 11.9, 12.87], [14.46, 3.2, 8.62], [5.2, 0.62, 10.28], [7.34, 5.04, 14.24], [10.5, 14.36, 14.07], [3.14, 12.11, 2.78], [9.44, 7.24, 1.77], [10.72, 6.77, 5.31], [1.01, 6.0, 3.77], [5.09, 2.65, 12.76], [6.82, 0.47, 6.95], [2.74, 8.49, 6.86], [0.94, 11.16, 5.43], [5.5, 5.11, 3.14], [10.2, 9.76, 7.22], [8.0, 9.86, 9.97], [13.3, 1.21, 5.92], [2.27, 11.99, 14.27], [13.67, 1.28, 2.27], [5.54, 1.77, 4.51], [12.39, 12.7, 5.98], [0.35, 5.7, 14.47], [4.37, 9.51, 9.81], [2.36, 1.5, 9.39], [7.48, 4.71, 6.38], [5.55, 6.87, 7.86], [10.61, 7.6, 10.46], [3.89, 5.85, 14.47], [6.74, 12.87, 3.71]], "Se": [[1.91, 2.59, 7.34], [9.6, 5.48, 7.04], [11.71, 8.45, 12.4], [13.12, 7.05, 0.84], [12.91, 6.56, 6.2], [1.15, 4.44, 1.8], [9.72, 11.31, 10.67], [11.72, 8.56, 8.56], [7.86, 13.17, 5.82], [5.03, 0.25, 12.61], [0.73, 1.6, 0.47], [6.07, 0.42, 2.64], [0.52, 12.65, 12.81], [7.36, 8.3, 2.29], [6.77, 6.29, 4.76], [5.81, 6.58, 13.33], [12.43, 2.81, 7.48], [7.35, 0.42, 9.27], [8.8, 12.17, 2.73], [3.32, 6.28, 6.8], [6.97, 3.86, 1.79], [10.11, 9.05, 4.97], [14.11, 13.85, 7.2], [10.97, 12.02, 14.25], [2.11, 7.01, 13.46], [3.86, 10.98, 12.87], [13.6, 4.77, 4.85], [13.18, 10.89, 4.69], [11.49, 0.13, 4.84], [0.29, 1.6, 10.42], [1.93, 13.14, 4.56], [0.89, 8.95, 8.29], [4.07, 6.71, 2.2], [4.56, 0.57, 6.31], [13.83, 7.98, 11.52], [0.38, 1.89, 4.24], [10.03, 1.1, 1.6], [9.51, 5.95, 14.21], [7.76, 2.35, 5.47], [3.55, 3.45, 14.4], [6.07, 10.99, 10.66], [2.46, 10.23, 11.06], [8.44, 14.21, 12.92], [0.5, 5.38, 9.32], [10.65, 9.24, 1.29], [10.71, 12.08, 7.5], [7.38, 3.26, 12.63], [13.18, 13.47, 1.79], [5.17, 11.1, 3.61], [3.44, 13.87, 9.26], [7.4, 10.48, 13.81], [14.32, 7.89, 2.67], [12.25, 0.74, 12.77], [7.9, 9.69, 7.63], [2.06, 9.21, 4.69], [4.42, 10.06, 7.5], [11.74, 2.65, 1.79], [6.1, 4.4, 8.19], [11.21, 5.29, 10.45], [4.67, 7.25, 10.2], [4.04, 3.52, 4.15], [3.5, 13.64, 0.99], [0.95, 11.26, 7.83], [10.46, 5.67, 3.22], [8.27, 7.62, 10.76], [13.85, 4.18, 12.94], [4.28, 2.89, 10.31], [1.82, 10.52, 1.62]]}}, "density": {"method": "The volume that VASP's r²SCAN+rVV10 gave after the learned potential's quench.", "known_error": "It was about 4% under the measured density in 32 chalcogenide glasses and films.", "g_per_cm3": 4.2}, "thermal_conductivity": {"method": "Calculated by the harmonic theory of Allen and Feldman, in r²SCAN+rVV10 without spin, by our plane-wave PAW DFT code. That relaxed the cell's atoms again at its volume, to 0.003 eV/Å, and found its force constants by perturbation theory, at 300 eV and Γ. They were interpolated to 4×4×4 wavevectors. The long-ranged forces of the Born charges are left out in this cell, where the filled and empty levels at that k-point, which may be a defect's, lie within 0.5 eV, and the levels there are smeared by 0.05 eV. A mode's diffusivity sums its couplings to the others by the heat flux, and we gave that sum's delta function a Gaussian's standard deviation of 0.42 meV, which is four spacings of the lower half of the modes. The modes have Bose–Einstein statistics, and the structure is frozen at every temperature. Anharmonicity, the long free paths of sound waves, any electrons' heat and a film's interfaces are left out.", "known_error": "It usually reads low, and it failed its check on changes. For about 35 chalcogenide glasses and films at room temperature, it gave a median of about 0.75 of the measured value, and 0.6 to 1.15 for eight in ten. Most bulk selenides read about 0.7, as did Ge₂Sb₂Te₅, the best-measured film, while one laboratory's films and two Te-rich glasses mostly read high. It followed the changes among bulk Ge–Ga–Se glasses, but among like tellurides it did worse than assuming none. Other temperatures are unchecked, and many such glasses soften or crystallise below 600 K.", "at_300_k_w_per_m_k": 0.148, "along_x_y_and_z_at_300_k_w_per_m_k": [0.139, 0.128, 0.177], "by_temperature_w_per_m_k": {"100 K": 0.131, "150 K": 0.14, "200 K": 0.144, "250 K": 0.147, "300 K": 0.148, "400 K": 0.149, "500 K": 0.15, "600 K": 0.15}}, "run_times": ["r²SCAN+rVV10 relaxation, perturbation theory and Allen–Feldman sums in our DFT code (100 atoms): 1,017 s on 16 vCPUs (AMD EPYC)."]}